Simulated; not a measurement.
{"formula": "Sr3MgIn2", "space_group": "P4/mmm", "property": "plasma frequency and Fermi velocity", "method": {"name": "r²SCAN", "program": "The DFT code and BoltzTraP2 26.3.1", "known_error": "In our tests on 28 metals, its plasma frequencies missed the measured ones by 13% in the median and were mostly too high, most of all in the magnets Fe and FeSn, at 1.7 and 2.6 times the measured."}, "notes": ["BoltzTraP2 interpolated the bands from 676 irreducible k-points. The sums over the Fermi surface are at 300 K, without spin–orbit coupling. The plasma frequency is Drude's, unscreened. All electrons are taken to have one mean free path λ, which isn't calculated. Correlations that make electrons heavier are left out."], "values": {"plasma_frequency_eV": 4.62, "rms_fermi_velocity_1e5_m_per_s": 6.72, "resistivity_times_mean_free_path_1e-16_ohm_m2": 16.4, "lowest_plasma_frequency_eV": 4.37, "highest_plasma_frequency_eV": 4.74, "resistivity_times_mean_free_path_along_best_axis_1e-16_ohm_m2": 15.7, "resistivity_times_mean_free_path_along_worst_axis_1e-16_ohm_m2": 18.1}, "structure": {"cell": {"a": 4.098, "c": 12.324}, "sites": [["Sr", "1a", 0, 0, 0], ["Sr", "2g", 0, 0, 0.3222], ["Mg", "1d", 0.5, 0.5, 0.5], ["In", "2h", 0.5, 0.5, 0.1636]], "relaxed_in": "r²SCAN", "starting_structure": "a calculated one from the Alexandria database"}, "ground_state": {"method": "r²SCAN", "program": "dft", "energy_above_hull_meV_per_atom": 46, "magnetic_order": "none"}, "notes_on_the_results": {"notes": ["The plasma frequency is 4.74 eV in the ab plane and 4.37 along c, with a root mean square of 4.62. On their own k-mesh, these sums have 0.62 states per eV and atom at the Fermi level.", "The resistivity times λ is 15.7 × 10⁻¹⁶ Ω m² in the ab plane and 18.1 along c, with a harmonic mean of 16.4."]}, "run_times": {"this_property": ["r²SCAN single point with band energies, 2 runs (6 atoms, 200 k-points): 12 s (bands at 50 k-points) and 18 s (bands at 112 k-points) on 4 vCPUs (AMD EPYC).", "r²SCAN single point with band energies, 5 runs (6 atoms, 200 k-points): from 7 s (bands at 266 k-points) to 15 s (bands at 320 k-points) on 16 vCPUs (AMD EPYC), summing to 62 s.", "BoltzTraP2, band interpolation and Boltzmann transport, 4 runs (6 atoms, 6 bands): from 7 s (112 irreducible k-points) to 11 s (676 irreducible k-points) on 4 vCPUs (AMD EPYC), summing to 35 s.", "Together these used 21 vCPU-minutes."]}}